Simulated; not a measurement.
{"material": "Re(0001) on GaN(11−20) (wurtzite structure)", "family": "metal films on covalent crystals", "design": {"metal": "Re(0001)", "substrate": "GaN(11-20)"}, "interface": "Re(0001) on GaN(11−20) (wurtzite structure)", "metal_structure": "hcp", "model": "A clean film on a clean face, at 0 K. It is strained to a common cell with at least six of its atoms to a layer, and never to a smaller one or a multiple of that, even where the two lattices match, so it usually meets the face at many different sites. The work of adhesion is the work to part them, or twice the metal's surface energy if that is less. The contact angle follows from it by the Young–Dupré equation.", "method": "r²SCAN+rVV10 with PAW at 450 eV, in the DFT code. The learned potential PET-MAD searched for the face's reconstruction and the film's placing, and DFT relaxed the lowest that it found, with the ceramic's lower half held and the film's outer layers rigid. There is no dipole correction. Each material's crystal and surface energy, and an insulator's band edges, were calculated once beforehand, and aren't among this design's timed runs.", "check_against_measurements": {"summary": "This method failed its check. The work of adhesion was compared with published wetting, mostly read at second hand. Nearly all is of liquid drops, whose works were divided by 0.78, the median ratio of the liquids' measured tensions to the calculated surface energies. On 27 pairs, changes were 0.65 J/m² off, where 0.45 was allowed and predicting none gives 0.61, and the values were 0.7 J/m² too high on average, perhaps because the measured faces were oxidised. Changes of metal on one crystal were 0.44 off, against 0.70, and changes of crystal 0.92, against 0.36. The angle was not scored, and the height and the barrier are unchecked. Only six of the listed crystals were compared, and no film of Sb, Bi or a compound.", "properties": {}}, "work_of_adhesion_J_per_m2": 2.37, "work_to_part_J_per_m2": 2.37, "work_to_part_before_sides_relax_J_per_m2": 4.92, "work_to_part_by_PET_MAD_J_per_m2": 2.2, "given_back_as_sides_relax_J_per_m2": {"film": 0.45, "ceramic": 2.1}, "contact_angle_degrees": 105, "metal_surface_energy_J_per_m2": 3.21, "ceramic_surface_energy_mean_of_both_faces_J_per_m2": 2.18, "first_layer_above_highest_ceramic_atom_angstrom": 1.41, "first_layer_to_nearest_ceramic_atom": {"Re–Ga": {"least_angstrom": 2.48, "mean_angstrom": 2.66, "film_atoms": 13, "film_atoms_near_the_least": 11, "near_means_within_angstrom": 0.35}, "Re–N": {"least_angstrom": 2.05, "mean_angstrom": 2.4, "film_atoms": 13, "film_atoms_near_the_least": 10, "near_means_within_angstrom": 0.35}}, "in_the_top_angstrom_of_a_cell_of_the_bare_face": "2 N and 2 Ga", "area_angstrom2": 85.4, "film_principal_strains": [0.0406, -0.0381], "angle_as_laid_between_film_shortest_in_plane_bond_and_face_shortest_repeat_degrees": 8.6, "k_mesh": [4, 2, 1], "electron_barrier_with_HSE06_edges_eV": 1.04, "ceramic_HSE06_gap_on_its_mesh_eV": 3.25, "barrier_range_over_the_middle_atoms_eV": 0.24, "barrier_definition": "The bulk's HSE06 conduction edge, lined up on the electrostatic potential at the slab's middle atoms, less the slab's r²SCAN+rVV10 Fermi level. The range is the span of those atoms' line-ups. That span is between single sites of a thin, relaxed slab, and isn't the mean's error. In 173 test designs the innermost atoms alone moved the mean by at most about 0.25 eV.", "bulk_HSE06_and_r2SCAN_edges_seconds_on_16_CPUs": 12, "structure_relaxed_by_PET_MAD": {"cell_angstrom": [[-5.501, 5.173, 0.0], [-5.501, -10.345, 0.0], [0.0, 0.0, 27.753]], "elements": ["Ga", "Ga", "Ga", "Ga", "Ga", "Ga", "N", "N", "N", "N", "N", "N", "Ga", "Ga", "Ga", "N", "N", "N", "Ga", "Ga", "Ga", "N", "N", "N", "Ga", "Ga", "Ga", "Ga", "Ga", "Ga", "N", "N", "N", "N", "N", "N", "Ga", "Ga", "Ga", "Ga", "Ga", "Ga", "N", "N", "N", "N", "N", "N", "Ga", "Ga", "Ga", "Ga", "Ga", "Ga", "N", "N", "N", "N", "N", "N", "Ga", "Ga", "Ga", "N", "N", "N", "Ga", "Ga", "Ga", "N", "N", "N", "Re", "Re", "Re", "Re", "Re", "Re", "Re", "Re", "Re", "Re", "Re", "Re", "Re", "Re", "Re", "Re", "Re", "Re", "Re", "Re", "Re", "Re", "Re", "Re", "Re", "Re", "Re", "Re", "Re", "Re", "Re", "Re", "Re", "Re", "Re", "Re", "Re", "Re", "Re", "Re", "Re", "Re", "Re", "Re", "Re", "Re", "Re", "Re", "Re", "Re", "Re", "Re"], "positions_angstrom": [[-3.49, -5.296, 5.707], [-8.991, -5.296, 5.707], [-3.49, -0.123, 5.707], [-7.513, -2.71, 5.707], [-7.513, -7.882, 5.707], [-2.012, -2.71, 5.707], [-9.181, -1.934, 5.5], [-3.68, 3.239, 5.5], [-3.68, -1.934, 5.5], [-7.324, -4.52, 5.5], [-1.822, 0.653, 5.5], [-7.324, 0.653, 5.5], [-4.595, -7.758, 7.051], [-4.595, 2.587, 7.051], [-4.595, -2.586, 7.051], [-10.091, -4.531, 7.08], [-4.59, 0.642, 7.08], [-4.59, -4.531, 7.08], [-6.408, 0.001, 7.051], [-6.408, -5.172, 7.051], [-0.906, 0.001, 7.051], [-6.413, -1.944, 7.08], [-6.413, -7.117, 7.08], [-6.413, 3.228, 7.08], [-3.668, -5.181, 8.689], [-9.169, -5.181, 8.689], [-3.668, -0.008, 8.689], [-7.335, -2.595, 8.689], [-7.335, -7.767, 8.689], [-1.834, -2.595, 8.689], [-9.169, -1.957, 8.689], [-3.668, 3.215, 8.689], [-3.668, -1.957, 8.689], [-7.335, -4.544, 8.689], [-1.834, 0.629, 8.689], [-7.335, 0.629, 8.689], [-6.427, 0.0, 10.253], [-6.422, -5.191, 10.301], [-0.923, -0.004, 10.259], [-4.59, -7.752, 10.292], [-4.571, 2.566, 10.245], [-4.58, -2.61, 10.248], [-6.399, -1.944, 10.235], [-6.43, -7.134, 10.386], [-6.394, 3.215, 10.269], [-10.097, -4.534, 10.257], [-4.601, 0.632, 10.262], [-4.588, -4.558, 10.369], [-3.69, -5.144, 12.022], [-9.232, -5.253, 11.817], [-3.664, 0.018, 11.826], [-7.302, -2.539, 11.799], [-7.307, -7.772, 12.044], [-1.82, -2.611, 11.85], [-9.161, -1.921, 11.896], [-3.633, 3.172, 11.859], [-3.605, -1.93, 11.76], [-7.416, -4.505, 11.84], [-1.857, 0.66, 11.835], [-7.362, 0.62, 11.848], [-4.104, -7.969, 13.522], [-4.659, 2.55, 13.348], [-4.39, -2.303, 13.416], [-10.149, -4.64, 13.36], [-4.613, 0.566, 13.429], [-4.116, -4.5, 13.971], [-6.473, -0.085, 13.387], [-7.139, -4.593, 13.676], [-0.992, 0.004, 13.388], [-6.247, -2.006, 13.301], [-6.794, -7.606, 14.136], [-6.444, 3.25, 13.378], [-11.039, 0.493, 15.577], [-8.634, -0.55, 15.42], [-11.626, 3.291, 15.53], [-13.21, -1.149, 15.508], [-10.754, -2.228, 15.656], [-13.678, 1.776, 15.71], [-12.877, -3.864, 15.546], [-10.204, -5.046, 15.508], [-14.961, -5.351, 15.381], [-12.358, -6.733, 15.511], [-15.31, -2.623, 15.832], [-14.48, -8.26, 15.581], [-11.936, -9.392, 15.752], [-12.684, 0.401, 17.794], [-10.157, -0.77, 17.745], [-13.105, 3.228, 17.804], [-14.81, -1.124, 17.827], [-12.302, -2.36, 17.796], [-9.755, -3.566, 17.761], [-14.368, -4.019, 17.809], [-11.834, -5.161, 17.674], [-16.456, -5.586, 17.698], [-13.954, -6.744, 17.781], [-11.47, -7.875, 17.845], [-10.581, 2.018, 17.678], [-13.547, -9.556, 17.76], [-11.13, 0.538, 20.028], [-8.591, -0.655, 20.028], [-11.554, 3.324, 20.028], [-13.246, -1.053, 20.028], [-10.707, -2.247, 20.028], [-13.67, 1.732, 20.028], [-12.823, -3.838, 20.028], [-10.284, -5.032, 20.028], [-14.939, -5.43, 20.028], [-12.4, -6.624, 20.028], [-15.362, -2.645, 20.028], [-14.516, -8.215, 20.028], [-11.977, -9.409, 20.028], [-12.682, 0.406, 22.253], [-10.143, -0.788, 22.253], [-13.105, 3.191, 22.253], [-14.798, -1.186, 22.253], [-12.259, -2.38, 22.253], [-9.72, -3.573, 22.253], [-14.375, -3.971, 22.253], [-11.836, -5.165, 22.253], [-16.491, -5.563, 22.253], [-13.952, -6.756, 22.253], [-11.412, -7.95, 22.253], [-10.566, 1.997, 22.253], [-13.528, -9.542, 22.253]]}, "structure_relaxed_by_DFT": {"cell_angstrom": [[-5.501, 5.173, 0.0], [-5.501, -10.345, 0.0], [0.0, 0.0, 27.753]], "elements": ["Ga", "Ga", "Ga", "Ga", "Ga", "Ga", "N", "N", "N", "N", "N", "N", "Ga", "Ga", "Ga", "N", "N", "N", "Ga", "Ga", "Ga", "N", "N", "N", "Ga", "Ga", "Ga", "Ga", "Ga", "Ga", "N", "N", "N", "N", "N", "N", "Ga", "Ga", "Ga", "Ga", "Ga", "Ga", "N", "N", "N", "N", "N", "N", "Ga", "Ga", "Ga", "Ga", "Ga", "Ga", "N", "N", "N", "N", "N", "N", "Ga", "Ga", "Ga", "N", "N", "N", "Ga", "Ga", "Ga", "N", "N", "N", "Re", "Re", "Re", "Re", "Re", "Re", "Re", "Re", "Re", "Re", "Re", "Re", "Re", "Re", "Re", "Re", "Re", "Re", "Re", "Re", "Re", "Re", "Re", "Re", "Re", "Re", "Re", "Re", "Re", "Re", "Re", "Re", "Re", "Re", "Re", "Re", "Re", "Re", "Re", "Re", "Re", "Re", "Re", "Re", "Re", "Re", "Re", "Re", "Re", "Re", "Re", "Re"], "positions_angstrom": [[-3.49, -5.296, 5.707], [-8.991, -5.296, 5.707], [-3.49, -0.123, 5.707], [-7.513, -2.71, 5.707], [-7.513, -7.882, 5.707], [-2.012, -2.71, 5.707], [-9.181, -1.934, 5.5], [-3.68, 3.239, 5.5], [-3.68, -1.934, 5.5], [-7.324, -4.52, 5.5], [-1.822, 0.653, 5.5], [-7.324, 0.653, 5.5], [-4.595, -7.758, 7.051], [-4.595, 2.587, 7.051], [-4.595, -2.586, 7.051], [-10.091, -4.531, 7.08], [-4.59, 0.642, 7.08], [-4.59, -4.531, 7.08], [-6.408, 0.001, 7.051], [-6.408, -5.172, 7.051], [-0.906, 0.001, 7.051], [-6.413, -1.944, 7.08], [-6.413, -7.117, 7.08], [-6.413, 3.228, 7.08], [-3.668, -5.181, 8.689], [-9.169, -5.181, 8.689], [-3.668, -0.008, 8.689], [-7.335, -2.595, 8.689], [-7.335, -7.767, 8.689], [-1.834, -2.595, 8.689], [-9.169, -1.957, 8.689], [-3.668, 3.215, 8.689], [-3.668, -1.957, 8.689], [-7.335, -4.544, 8.689], [-1.834, 0.629, 8.689], [-7.335, 0.629, 8.689], [-6.427, 0.006, 10.253], [-6.418, -5.194, 10.294], [-0.93, -0.005, 10.266], [-4.594, -7.76, 10.29], [-4.565, 2.569, 10.254], [-4.576, -2.602, 10.256], [-6.387, -1.93, 10.204], [-6.428, -7.135, 10.366], [-6.389, 3.217, 10.254], [-10.107, -4.537, 10.248], [-4.603, 0.634, 10.258], [-4.592, -4.547, 10.34], [-3.697, -5.146, 11.997], [-9.224, -5.248, 11.816], [-3.687, 0.013, 11.845], [-7.315, -2.526, 11.743], [-7.31, -7.773, 12.04], [-1.818, -2.618, 11.834], [-9.164, -1.916, 11.862], [-3.628, 3.179, 11.848], [-3.6, -1.925, 11.757], [-7.413, -4.494, 11.794], [-1.883, 0.666, 11.818], [-7.366, 0.614, 11.827], [-4.059, -7.983, 13.521], [-4.651, 2.584, 13.367], [-4.386, -2.355, 13.426], [-10.164, -4.631, 13.342], [-4.664, 0.562, 13.459], [-4.151, -4.479, 13.922], [-6.529, -0.15, 13.396], [-7.116, -4.396, 13.657], [-1.004, 0.01, 13.378], [-6.239, -2.071, 13.265], [-6.744, -7.615, 14.162], [-6.454, 3.253, 13.349], [-11.05, 0.499, 15.598], [-8.663, -0.508, 15.331], [-11.628, 3.292, 15.577], [-13.154, -1.147, 15.46], [-10.674, -2.263, 15.689], [-13.705, 1.785, 15.716], [-12.868, -3.926, 15.558], [-10.208, -5.089, 15.501], [-14.905, -5.334, 15.32], [-12.296, -6.787, 15.482], [-15.292, -2.593, 15.824], [-14.473, -8.238, 15.626], [-11.9, -9.435, 15.744], [-12.685, 0.438, 17.766], [-10.153, -0.735, 17.711], [-13.099, 3.238, 17.755], [-14.81, -1.111, 17.785], [-12.319, -2.336, 17.745], [-9.758, -3.543, 17.781], [-14.373, -3.982, 17.777], [-11.812, -5.147, 17.68], [-16.433, -5.561, 17.693], [-13.927, -6.725, 17.719], [-11.442, -7.872, 17.814], [-10.569, 2.044, 17.702], [-13.518, -9.554, 17.724], [-11.111, 0.535, 20.013], [-8.572, -0.658, 20.013], [-11.534, 3.321, 20.013], [-13.226, -1.056, 20.013], [-10.687, -2.25, 20.013], [-13.65, 1.729, 20.013], [-12.803, -3.842, 20.013], [-10.264, -5.035, 20.013], [-14.919, -5.433, 20.013], [-12.38, -6.627, 20.013], [-15.342, -2.648, 20.013], [-14.496, -8.218, 20.013], [-11.957, -9.412, 20.013], [-12.662, 0.403, 22.238], [-10.123, -0.791, 22.238], [-13.085, 3.188, 22.238], [-14.778, -1.189, 22.238], [-12.239, -2.383, 22.238], [-9.7, -3.576, 22.238], [-14.355, -3.974, 22.238], [-11.816, -5.168, 22.238], [-16.471, -5.566, 22.238], [-13.932, -6.76, 22.238], [-11.393, -7.953, 22.238], [-10.546, 1.994, 22.238], [-13.509, -9.545, 22.238]]}, "notes_on_the_results": {"warnings": ["The ceramic's top, from which the height is taken, is at its highest N, and 0.70 Å above the bare face's. Of the atoms in its outer 1 Å, 2 of 6 N have risen by 0.46 to 0.71 Å, 6 of 6 Ga have risen by 0.12 to 0.41 Å and 3 of 6 N have sunk by 0.11 to 0.19 Å. The rest have kept their heights within 0.1 Å."]}, "run_times": ["search of a film's placings with PET-MAD (124 atoms): 126 s on 16 vCPUs (AMD EPYC).", "r²SCAN+rVV10 relaxation of a slab, 6 runs (52 to 124 atoms): 41 to 1,145 s each on 16 vCPUs (Intel Xeon).", "r²SCAN+rVV10 levels of a slab (124 atoms): 96 s on 16 vCPUs (Intel Xeon)."]}